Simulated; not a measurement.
{"what": "The least recoil energy that knocks Hf off a surface, as in sputtering and in the ion step of plasma atomic layer etching", "surface": "a rearranged form of bare monoclinic HfO₂(001), then modified (O replaced by 2 F: 3 in the cell, or 2.8 per nm²)", "kick": "It's given to the Hf atom, along the outward normal.", "series": "Other records change the material, its ending, the modifier, its coverage, the kicked atoms or the angle.", "method": "Born–Oppenheimer molecular dynamics in plane-wave PAW DFT, with r²SCAN in VASP, a cutoff of 400 eV and no dipole correction. It has Γ alone, Gaussian smearing of 0.08 eV, whose free energy it follows, and the PAW files F, Hf_pv and O.", "search": "The kicked atoms are given one common velocity, and the rest start still, at 0 K. Velocity Verlet moves them on VASP's forces, with no thermostat and a time step that keeps each move under about 0.1 Å. As bonds stretch, the electrons are solved again from spin-polarised starts, and a lower state is taken. A trial near the threshold then goes back to about where that state became the lower. The energy that it still gains is added to the outward motion of the kicked atoms and their ligands. A trial ends once the leading atom has turned back, or has come clear, with whatever it carries, by 2.5 Å more than the covalent radii's sum and at least 4 Å, or by 0.8 Å less once it's over the whole slab and pulled by under 0.2 eV/Å. One that does neither in 1.6 ps or 700 steps, or that nears the slab's next image, counts as not leaving. One that is clear counts as leaving if it has energy to spare. That is its kinetic energy along the normal, less the binding that remains and the numerical drift of the total energy, of which a hot molecule, or one with atoms that weren't kicked, is charged only its rise's share. The binding comes from the slab and the fragment calculated apart, each neutral and as it stands. Kicks are tried until one that takes it off and one that doesn't lie within 6%. That assumes that a stronger kick never does less, which can fail where the atom runs into others or can take them with it. Where that seemed likely, a weaker kick was tried too.", "limits": "This is one site and one direction, and counts only the first flight. What leaves is taken to be neutral, and the electrons stay in their lowest state that was found. Their total spin is free to change, which a real flight may be too quick for, and would then cost more. There are no vibrations, which would spread the threshold, and no spin–orbit coupling, which would lower it for a heavy open-shell atom. It isn't the ion energy at which sputtering begins, since an ion passes on only part of its energy, and that has to be turned outwards.", "check_against_measurements": "Three thresholds in r²SCAN were checked against electron-beam damage. A threshold's largest part is the energy to free an atom, which was checked by 24 elements' cohesive energies, without zero-point or spin–orbit terms. In r²SCAN those are a mean of 0.36 eV (6%) off, and the differences between elements 0.51 eV (25%), of which 94% have the right sign. The three thresholds meet the marks that were set beforehand, and those differences miss theirs, of 20%. Neither check has a surface of this sort, so it's unchecked.", "slab": "Hf₃₂F₆O₆₁, over 106 Å². The slab was cut from the bulk crystal, with 4 trilayers, of which the lowest is held. Its back is bare and relaxed. All that, and any count in its name, describes the surface as it was first made. A further search with nothing added, on learned potentials and then in DFT, found a rearranged form, which is the start here. Its energy against the first, in eV a cell, is -0.35 in r²SCAN+rVV10, -0.07 in RPBE and -0.15 in rev-vdW-DF2. Back bonds broken: 2 Hf–O. New ones: 2 Hf–O. A real surface needn't have this form. The modified layer is the lowest, in r²SCAN+rVV10 in our DFT code, of those that learned potentials proposed after 6,574 trial structures. A plasma leaves a layer that is less ordered, and often thicker. Its lattice is r²SCAN+rVV10's, from our DFT code. Its free atoms were relaxed in r²SCAN in VASP, to a largest force of 0.03 eV/Å.", "threshold_in_r²SCAN": {"eV": 16.9, "between_eV": [16.5, 17.24], "found": "as the middle of those two kicks, to within 2.2%", "the_Hf_leaves_just_above_it_as": "HfF₂O"}, "the_kicked_atoms": {"about": "In r²SCAN, before the kick. Bonds are judged by distance, up to 1.25 times the covalent radii's sum, but none is counted between a compound's cations, and only one for an H on a non-metal. Bader's charges scatter by about 0.1 e between like atoms.", "kicked_mass_Da": 178.5, "depth_of_the_Hf_under_the_highest_atom_Å": 1.21, "bonds_to_the_rest_Å": {"Hf–O": [1.95, 2.02, 2.04, 2.43], "Hf–F": [2.03, 2.13]}, "in_the_way": "Going straight, a kicked Hf would pass 1.63 Å from F 94. They're 2.03 Å apart at rest, and their covalent radii sum to 2.32. That atom is carried off too.", "Bader_charges_e": {"the_kicked_Hf": 2.64, "mean_of_the_atoms_that_hold_it": {"F": -0.73, "O": -1.3}}, "the_slab's_gap_on_these_k_points_eV": 4.29}, "frozen_removal_energy": {"about": "The energy to take the kicked atoms far away with every atom frozen, theirs and the slab's, as single points on the r²SCAN structure. The slab and the free atoms are each neutral, and each the lowest that a few starting spins led to. The other methods start from r²SCAN's electronic states, and only rVV10 has long-range dispersion. Nothing relaxes, so it's more than a desorption energy.", "eV": {"r²SCAN": 25.53, "r²SCAN+rVV10": 25.86, "PBEsol": 25.52, "RPBE": 23.1, "HSE06": 25.61}, "the_methods": "agree that it costs energy", "spread_eV": 2.76, "spread_%_of_r²SCAN's": 10.8, "moments_in_r²SCAN_μB": {"free Hf": 2, "the slab that is left": 3.98}}, "trials_in_r²SCAN": [{"kick_eV": 15.02, "outcome": "the Hf turned back", "after_fs": 371, "steps_calculated": 152, "highest_rise_Å": 2.97, "drift_of_the_total_energy_%_of_the_kick": 5.9}, {"kick_eV": 16.5, "outcome": "the Hf turned back", "after_fs": 318, "steps_calculated": 138, "highest_rise_Å": 3.85, "drift_of_the_total_energy_%_of_the_kick": 4.4}, {"kick_eV": 17.24, "outcome": "HfF₂O leaves", "after_fs": 212, "steps_calculated": 92, "highest_rise_Å": 4.27, "binding_that_remains_eV": 0.19, "spare_eV": 1.25, "drift_of_the_total_energy_%_of_the_kick": 3.0}, {"kick_eV": 18.02, "outcome": "HfF₂O leaves", "after_fs": 185, "steps_calculated": 82, "highest_rise_Å": 4.3, "kinetic_energy_along_the_normal_eV": 2.95, "binding_that_remains_eV": 0.2, "spare_eV": 2.48, "drift_of_the_total_energy_%_of_the_kick": 2.6}, {"kick_eV": 21.63, "outcome": "HfF₂O leaves", "after_fs": 133, "steps_calculated": 65, "highest_rise_Å": 4.19, "kinetic_energy_along_the_normal_eV": 7.25, "binding_that_remains_eV": 0.34, "spare_eV": 6.67, "drift_of_the_total_energy_%_of_the_kick": 1.6}, {"kick_eV": 36.05, "outcome": "HfF₂O leaves", "after_fs": 87, "steps_calculated": 53, "highest_rise_Å": 4.22, "kinetic_energy_along_the_normal_eV": 20.72, "binding_that_remains_eV": 0.24, "spare_eV": 20.19, "drift_of_the_total_energy_%_of_the_kick": 0.9}], "the_slowest_flight_that_left": {"about": "In r²SCAN, after the kick of 17.24 eV. The rise, the kinetic energy and the pull are along the normal, for the centre of mass of the kicked atoms with any ligands that hung on them, less any that have broken away. Their moment is that within the PAW spheres, which hold only part of it.", "columns": ["fs", "rise_Å", "kinetic_energy_eV", "the_cell's_potential_energy_eV", "pull_back_eV_per_Å", "moment_μB"], "rows": [[13.74, 0.58, 14.63, 2.12, 6.82, 0.0], [25.52, 1.02, 11.81, 3.67, 6.04, 0.0], [41.54, 1.55, 8.58, 6.33, 5.93, 0.0], [58.96, 2.04, 6.0, 8.58, 5.03, 0.0], [79.94, 2.51, 3.45, 9.83, 4.56, 0.0], [109.33, 3.02, 2.76, 10.3, 0.22, 0.0], [145.09, 3.51, 1.04, 11.37, 0.94, 0.0], [188.08, 4.02, 1.3, 11.95, 5.03, 0.0]], "hardest_pull_eV_per_Å": 6.82, "at_a_rise_of_Å": 0.58, "as_HfF₂O_comes_clear": {"angle_from_the_normal_deg": 24, "kinetic_energy_of_its_sideways_motion_eV": 0.35, "kinetic_energy_of_its_rotation_and_vibration_eV": 1.58, "kinetic_energy_of_the_slab_eV": 2.28, "largest_move_of_an_atom_of_the_slab_Å": 0.58}}, "least_energy_of_a_particle_that_could_give_the_kick": {"about": "By the kinematics of one elastic head-on collision, from the r²SCAN threshold. They hold only for one direct hit from behind the atom, as by an electron that has crossed a thin foil, and aren't thresholds for a plasma's ions.", "an_ion_eV": {"He": 197.0, "Ne": 46.2, "Ar": 28.2, "Kr": 19.4, "Xe": 17.3}, "an_electron_keV": 779.0}, "tests_of_the_method": {"The frozen removal energy in r²SCAN on a shifted 2×2 mesh": {"eV": 25.59, "difference_eV": 0.05, "difference_%": 0.2}}, "structure": {"about": "In Å, with atoms counted from 0.", "cell": [[10.179, 0.0, 0.0], [0.0, 10.368, 0.0], [0.0, 0.0, 24.3]], "symbols": ["O", "O", "O", "O", "O", "O", "O", "O", "Hf", "Hf", "Hf", "Hf", "Hf", "Hf", "Hf", "Hf", "O", "O", "O", "O", "O", "O", "O", "O", "O", "O", "O", "O", "O", "O", "O", "O", "Hf", "Hf", "Hf", "Hf", "Hf", "Hf", "Hf", "Hf", "O", "O", "O", "O", "O", "O", "O", "O", "O", "O", "O", "O", "O", "O", "O", "O", "Hf", "Hf", "Hf", "Hf", "Hf", "Hf", "Hf", "Hf", "O", "O", "O", "O", "O", "O", "O", "O", "O", "O", "O", "O", "O", "O", "O", "O", "Hf", "Hf", "Hf", "Hf", "Hf", "Hf", "Hf", "Hf", "O", "O", "O", "O", "O", "F", "F", "F", "F", "F", "F"], "positions": [[4.043, 3.686, 2.0], [4.043, 8.87, 2.0], [9.132, 3.686, 2.0], [9.132, 8.87, 2.0], [1.29, 1.035, 2.263], [1.29, 6.219, 2.263], [6.38, 1.035, 2.263], [6.38, 6.219, 2.263], [2.806, 4.949, 2.895], [2.806, 10.134, 2.895], [7.896, 4.949, 2.895], [7.896, 10.134, 2.895], [0.106, 2.399, 3.099], [0.106, 7.583, 3.099], [5.196, 2.399, 3.099], [5.196, 7.583, 3.099], [1.55, 3.67, 3.667], [1.55, 8.854, 3.667], [6.64, 3.67, 3.667], [6.64, 8.854, 3.667], [3.633, 1.3, 3.998], [3.633, 6.484, 3.998], [8.723, 1.3, 3.998], [8.723, 6.484, 3.998], [3.922, 3.98, 4.571], [3.919, 9.162, 4.598], [9.011, 3.973, 4.572], [9.004, 9.167, 4.589], [0.858, 1.609, 5.004], [0.865, 6.796, 4.997], [5.956, 1.596, 4.998], [5.953, 6.794, 4.992], [2.48, 2.8, 5.444], [2.47, 7.995, 5.472], [7.568, 2.8, 5.456], [7.552, 8.001, 5.463], [4.751, 0.227, 5.837], [4.735, 5.424, 5.813], [9.837, 0.228, 5.833], [9.847, 5.403, 5.808], [1.25, 4.173, 6.265], [1.256, 9.386, 6.274], [6.324, 4.18, 6.26], [6.314, 9.351, 6.318], [3.186, 1.298, 6.721], [3.178, 6.478, 6.717], [8.261, 1.28, 6.735], [8.275, 6.474, 6.705], [3.61, 3.836, 7.13], [3.599, 9.015, 7.208], [8.699, 3.809, 7.133], [8.666, 9.007, 7.163], [0.421, 0.959, 7.707], [0.431, 6.138, 7.67], [5.534, 1.0, 7.685], [5.538, 6.192, 7.672], [2.061, 4.928, 8.062], [2.059, 10.131, 8.095], [7.171, 4.951, 8.026], [7.162, 10.159, 8.098], [4.323, 2.42, 8.459], [4.367, 7.578, 8.529], [9.438, 2.397, 8.518], [9.387, 7.54, 8.455], [0.86, 3.558, 8.929], [0.811, 8.739, 8.86], [5.936, 3.608, 8.928], [5.892, 8.858, 9.018], [2.799, 1.319, 9.335], [2.792, 6.438, 9.348], [7.851, 1.314, 9.408], [7.887, 6.405, 9.314], [3.196, 3.929, 9.715], [3.11, 9.131, 9.837], [8.277, 3.929, 9.685], [8.29, 9.108, 9.763], [5.195, 1.651, 10.363], [5.134, 6.819, 10.4], [0.054, 1.635, 10.429], [0.016, 6.756, 10.346], [1.746, 2.743, 10.797], [1.554, 7.977, 10.733], [6.806, 2.83, 10.67], [6.614, 8.168, 10.946], [3.943, 0.253, 10.998], [3.735, 5.514, 11.017], [9.116, 0.056, 11.06], [8.782, 5.496, 11.005], [0.499, 9.396, 11.595], [5.261, 9.372, 11.746], [2.634, 1.362, 11.917], [2.648, 6.848, 11.924], [7.62, 6.73, 11.901], [7.772, 3.993, 12.113], [7.874, -1.0, 12.27], [7.799, 1.484, 11.93], [5.369, 4.207, 11.479], [2.698, 4.075, 12.148], [10.438, 4.198, 11.503]], "held_atoms": [0, 1, 2, 3, 4, 5, 6, 7, 8, 9, 10, 11, 12, 13, 14, 15, 16, 17, 18, 19, 20, 21, 22, 23], "kicked_atoms": [86], "direction_of_the_kick": [0, 0, 1], "moves_of_over_0.2_Å_by_the_end_of_the_trial_at_17.24_eV": {"O 53": [-0.05, 0.0, 0.21], "Hf 56": [-0.17, -0.1, 0.14], "Hf 63": [-0.08, 0.18, 0.18], "O 64": [-0.09, -0.03, 0.18], "O 65": [-0.11, 0.13, 0.31], "O 69": [-0.23, 0.02, 0.15], "O 70": [-0.07, 0.26, -0.02], "O 71": [-0.17, 0.14, 0.07], "O 74": [-0.07, 0.26, -0.04], "O 75": [-0.24, -0.06, -0.05], "O 77": [-0.23, 0.03, -0.08], "O 78": [-0.05, 0.1, 0.57], "O 79": [-0.17, 0.29, 0.38], "Hf 80": [-0.1, -0.25, 0.41], "Hf 81": [0.13, -0.19, 0.11], "Hf 82": [0.03, 0.09, -0.19], "Hf 84": [0.21, -0.06, 0.07], "Hf 86": [0.68, -0.05, 4.27], "Hf 87": [-0.05, 0.09, 0.17], "O 88": [0.26, -0.16, 3.26], "O 89": [0.2, 0.0, 0.13], "O 90": [0.08, -0.34, 0.18], "O 91": [0.01, -0.1, 0.22], "F 94": [3.03, 1.87, 4.63], "F 95": [0.09, -1.62, 3.06], "F 96": [0.01, 0.21, 0.01], "F 97": [0.02, -0.16, 0.21], "F 98": [-0.15, 0.22, 0.4]}}, "run_times": ["r²SCAN relaxation in VASP (99 atoms): 1,192 s on 16 vCPUs (AMD EPYC).", "single point in VASP (r²SCAN), 8 runs (95 to 99 atoms): 135 to 3,827 s each on 16 vCPUs (AMD EPYC, Intel Xeon).", "single points of a free atom or molecule in VASP, in several spin states (r²SCAN), 5 runs (1 to 4 atoms): 115 to 712 s each on 16 vCPUs (AMD EPYC, Intel Xeon).", "a leg of a r²SCAN trajectory in VASP, 19 runs (99 atoms): 284 to 4,865 s each on 16 vCPUs (AMD EPYC, Intel Xeon).", "single points in VASP (r²SCAN, r²SCAN+rVV10, PBEsol, RPBE), 2 runs (98 to 99 atoms): 202 to 1,541 s each on 16 vCPUs (AMD EPYC, Intel Xeon).", "single points of a free atom or molecule in VASP, in several spin states (r²SCAN, r²SCAN+rVV10, PBEsol, RPBE) (1 atoms): 642 s on 16 vCPUs (AMD EPYC).", "r²SCAN single point in VASP, with Bader's charges by critic2 (99 atoms): 159 s on 16 vCPUs (Intel Xeon).", "single points in VASP (r²SCAN, HSE06), 2 runs (98 to 99 atoms): 865 to 4,662 s each on 16 vCPUs (AMD EPYC, Intel Xeon).", "single points of a free atom or molecule in VASP, in several spin states (r²SCAN, HSE06) (1 atoms): 798 s on 16 vCPUs (Intel Xeon)."]}